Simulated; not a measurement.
{"formula": "Tl2SnCl2F2", "space_group": "I4/mmm", "property": "band gap", "method": {"name": "HSE06, without phonons or spin–orbit coupling, but for the values that name the coupling", "program": "dft", "known_error": "In our tests on ten halides of Tl or Pb, HSE06 without spin–orbit coupling missed the measured gap by 0.3 eV on average, either way."}, "notes": ["HSE06's band edges were sought on its k-mesh, at points where the ground state's bands lie at or near their edges, and where its own levels pointed to a narrower gap. So a place that symmetry doesn't fix is usually taken from those bands, and is only rough.", "The change that spin–orbit coupling makes to the gap is from HSE06 made self-consistent with it.", "In our tests on five halides of Tl or Pb, HSE06's gap with the coupling was 0.4 to 1.0 eV narrower than the measured one.", "Coordinates of k are in the reciprocal axes of the conventional cell."], "values": {"band_gap_eV": 2.34, "gap_type": "indirect", "valence_top_at": "zone-boundary point k = (0.5, 0.5, 0)", "conduction_bottom_at": "near k = (0.45, 0, 0.48)", "least_direct_gap_eV": 2.67, "least_direct_gap_at": "zone-boundary point k = (0.5, 0.5, 0)", "band_gap_with_spin_orbit_eV": 2.12, "least_direct_gap_with_spin_orbit_eV": 2.48}, "structure": {"cell": {"a": 4.603, "c": 16.309}, "sites": [["Tl", "4e", 0, 0, 0.3632], ["Sn", "2a", 0, 0, 0], ["Cl", "4e", 0, 0, 0.1775], ["F", "4c", 0, 0.5, 0]], "relaxed_in": "r²SCAN+rVV10", "starting_structure": "a calculated one from the Alexandria database"}, "ground_state": {"method": "r²SCAN+rVV10", "program": "dft", "energy_above_hull_meV_per_atom": 92, "band_gap_eV": 1.79, "band_gap_with_spin_orbit_eV": 1.55, "magnetic_order": "none"}, "run_times": {"this_property": ["HSE06 single point with band energies, 2 runs (7 atoms): 6 s (25 k-points, bands at 3 k-points) and 14 s (75 k-points, bands at 5 k-points) on 16 vCPUs.", "HSE06+SOC single point with band energies (7 atoms, 25 k-points, bands at 3 k-points): 36 s on 16 vCPUs (Intel Xeon).", "Together these used 15 vCPU-minutes."]}}